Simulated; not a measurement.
{"series": "Knocking atoms off a rearranged form of amorphous SiO₂ with OH, then modified (OH replaced by Cl: 1 in the cell, or 0.7 per nm²), along the normal", "what_changes": "the kicked atoms", "about": "These values are gathered from the members' own records, and the series may have further members that aren't given here. A pair of members is compared in the methods that have both. The methods disagree on it if two put it in opposite orders, each by more than any stated margin, and it's otherwise too close to tell if one is within that margin. Signs are counted likewise. A percentage is null where the mean size is within the margin. Agreement between methods doesn't show that they're right.", "quantities": [{"quantity": "the least kick that takes it off, in eV", "methods_and_checks": ["Molecular dynamics in r²SCAN in VASP, on few k-points, with each threshold found to within 3%. Where surfaces are compared, each has one site, chosen for its few bonds to the host, and beside a foreign atom if any is. It needn't be the easiest site. A group's atoms all get the same velocity, and the threshold for a recoil of just one of them could be quite different. A sample was searched again in other functionals. Three thresholds in r²SCAN were checked against electron-beam damage. A threshold's largest part is the energy to free an atom, which was checked by 24 elements' cohesive energies, without zero-point or spin–orbit terms. In r²SCAN those are a mean of 0.36 eV (6%) off, and the differences between elements 0.51 eV (25%), of which 94% have the right sign. The three thresholds meet the marks that were set beforehand, and those differences miss theirs, of 20%. Neither check has a surface of this sort, so it's unchecked."], "members": [{"member": "Cl from atom 98, with 1 bond to Si", "r²SCAN": 6.2}, {"member": "SiCl from atom 63, with 3 bonds to O", "note": "SiO leaves. A weaker kick tears the group apart, so this doesn't show how strongly its leading atom is held. Its own record lists doubts.", "r²SCAN": 39.5}]}, {"quantity": "the frozen removal energy, in eV", "methods_and_checks": ["In VASP, on few k-points. The energy to take the kicked atoms far away with every atom frozen, theirs and the slab's, as single points on the r²SCAN structure. The slab and the free atoms are each neutral, and each the lowest that a few starting spins led to. The other methods start from r²SCAN's electronic states, and only rVV10 has long-range dispersion. Nothing relaxes, so it's more than a desorption energy. It can't be measured."], "members": [{"member": "Cl from atom 98, with 1 bond to Si", "r²SCAN": 5.03, "r²SCAN+rVV10": 5.11, "PBEsol": 5.27, "RPBE": 4.74, "HSE06": 5.02}, {"member": "SiCl from atom 63, with 3 bonds to O", "note": "Its own record lists doubts.", "r²SCAN": 15.54, "r²SCAN+rVV10": 15.73, "PBEsol": 15.7, "RPBE": 14.15, "HSE06": 15.41}], "agreement": {"margin": 0.1, "all methods": {"on_each_member's_sign": {"agree": 2, "disagree": 0}, "on_each_pair's_order": {"agree": 1, "disagree": 0}}, "r²SCAN+rVV10 against r²SCAN": {"on_each_member's_sign": {"agree": 2, "disagree": 0}, "on_each_pair's_order": {"agree": 1, "disagree": 0}, "mean_difference": 0.135, "mean_absolute_difference_as_percent_of_the_mean_size": 1.3, "mean_absolute_difference_in_changes_between_members_as_percent_of_their_mean_size": 1.0}, "PBEsol against r²SCAN": {"on_each_member's_sign": {"agree": 2, "disagree": 0}, "on_each_pair's_order": {"agree": 1, "disagree": 0}, "mean_difference": 0.2, "mean_absolute_difference_as_percent_of_the_mean_size": 1.9, "mean_absolute_difference_in_changes_between_members_as_percent_of_their_mean_size": 0.8}, "RPBE against r²SCAN": {"on_each_member's_sign": {"agree": 2, "disagree": 0}, "on_each_pair's_order": {"agree": 1, "disagree": 0}, "mean_difference": -0.84, "mean_absolute_difference_as_percent_of_the_mean_size": 8.2, "mean_absolute_difference_in_changes_between_members_as_percent_of_their_mean_size": 10.5}, "HSE06 against r²SCAN": {"on_each_member's_sign": {"agree": 2, "disagree": 0}, "on_each_pair's_order": {"agree": 1, "disagree": 0}, "mean_difference": -0.07, "mean_absolute_difference_as_percent_of_the_mean_size": 0.7, "mean_absolute_difference_in_changes_between_members_as_percent_of_their_mean_size": 1.1}}}]}